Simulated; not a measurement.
{"formula": "Cd2Sn2AsP3", "space_group": "C2", "property": "point defect", "of": {"defect": "Cd vacancy"}, "method": {"name": "r²SCAN+rVV10 supercell at one k-point, searched from several starting structures in PBEsol, corrected for its size, and set against HSE06's band edges", "program": "VASP 6.6.1, with our DFT code for the band edges and the permittivity, and pydefect 0.10.1 for the correction"}, "notes": ["Charges from +2 to −2 were calculated, in a supercell of 48 atoms whose images lie 11.1 Å apart. There, at one mean-value k-point, away from Γ, VASP relaxed 29 defect structures with PBEsol, and then, with r²SCAN+rVV10, the best at each charge that the defect held. A relaxation stops, often at its first step in the second functional, once it is predicted to gain under 4 meV more in the first or 8 meV in the second, and that gain is counted. One that runs out of steps may have up to 50 meV left. The size correction (after Kumagai and Oba) uses a static permittivity of 13.9 to 14.3 by axis.", "At a charge of 0 or above, the vacancy's holes can bond the anions around it in many ways. So further starting structures brought those anions together, or moved one towards the empty site. The most promising new structures, if any, were also relaxed in r²SCAN+rVV10, and count where it finds them clearly lower. A still lower one isn't ruled out."], "caution": "Some of these results are doubtful; see the notes after them.", "values": {"host_band_gap_eV": 0.97, "stable_charges": [2, 0, -2], "further_charges_may_be_stable": true, "transition_levels": [{"charges": "+2/0", "above_valence_band_eV": null, "below_conduction_band_eV": null}, {"charges": "0/-2", "above_valence_band_eV": 0.45, "below_conduction_band_eV": 0.51}], "formation_energy_with_fermi_level_at_valence_band_top_eV": {"+2": null, "0": 2.17, "-2": 3.08}, "formation_energy_with_fermi_level_in_mid_gap_eV": 2.11, "growth_for_these_energies": {"favours_the_defect": "most", "chemical_potentials_from_elements_at_0_K_eV": {"Cd": -0.45}, "in_equilibrium_with": ["solid CdSnAs₂ from the Materials Project", "solid CdSnP₂ from the Materials Project", "solid SnAs from the Materials Project", "solid CdP₄ from the Materials Project"]}, "opposite_growth": {"chemical_potentials_from_elements_at_0_K_eV": {"Cd": -0.02}, "in_equilibrium_with": ["elemental Sn", "solid CdSnAs₂ from the Materials Project", "solid Cd₃As₂ from the Materials Project"], "adds_to_formation_energy_eV": 0.44}}, "structure": {"cell": {"a": 13.079, "b": 5.939, "c": 5.977, "beta": 116.97}, "sites": [["Cd", "4c", 0.1297, 0, 0.8697], ["Sn", "4c", 0.1256, 0.511, 0.3785], ["As", "2a", 0, 0.2561, 0], ["P", "2b", 0, 0.751, 0.5], ["P", "4c", 0.2505, 0.2596, 0.7409]], "relaxed_in": "r²SCAN+rVV10", "starting_structure": "a calculated one from the Open Quantum Materials Database"}, "ground_state": {"method": "r²SCAN+rVV10", "program": "our DFT code", "energy_above_hull_meV_per_atom": 2, "magnetic_order": "none"}, "notes_on_the_results": {"notes": ["Aligned by the mean electrostatic potential, HSE06's valence-band top lies 0.22 eV below r²SCAN+rVV10's, and its conduction-band bottom 0.16 eV above r²SCAN+rVV10's, whose gap is 0.59 eV with the supercell's settings. These values leave out spin–orbit coupling, which narrows the ground state's gap by 0.02 eV. Unless it is said below, a deep level stays put while those edges move, so its depth changes by that edge's shift.", "The level (0/−2) takes more than one electron at once (negative U), and there the charge −1 lies 0.36 eV higher by a hydrogen-like estimate.", "At a charge of −2, its 3 nearest P (at first 2.56 Å away) move about 0.3 Å inwards, and its nearest As (at first 2.64 Å away) moves about 0.4 Å inwards. At a charge of 0, one As atom nearby moves 2.4 Å, into the empty site, and then has 3 P at 2.44 Å. At a charge of +2, one P atom nearby moves 2.6 Å, into the empty site, and then has 2 P at 2.30 Å and 1 As at 2.41 Å.", "These energies put the crystal 2 meV per atom above its competing phases of other formulas, which is within the functional's error, so it is taken as level with them, which narrows the chemical potentials' range or fixes them.", "At a charge of +2 the defect can capture an electron from the conduction-band bottom, which frees 0.56 eV. Its luminescence isn't settled, since its level (+2/+1) turns on whether one of its orbitals moves with a band edge, which is in doubt, so these numbers are only for information. The atoms then rearrange, by 26.7 amu^½ Å in mass-weighted distance, and give 0.29 eV to phonons, so the emission peaks at 0.27 eV. An atom moves by 1.5 Å or more, so that distance is too long if a like site lies nearer. By the forces that set off that motion, the phonons' mean energy is 15 meV, and so the Huang–Rhys factor is 20. That makes the band 0.15 eV wide at half its height in the cold, and 0.29 eV at 300 K. The two states' parabolas cross 0.06 eV up, which is the classical barrier to capture without light. Any error in HSE06's gap passes into these energies. This capture is at the level (+2/+1), 0.40 eV above the valence-band top and 0.56 eV below the conduction-band bottom. That isn't among the levels above, since the state at a charge of +1 misses being stable by 0.14 eV where it comes nearest. In that state, with one unpaired electron and 49% of the atoms' spin on two Sn and one P, one As atom nearby moves 2.5 Å, into the empty site, and then has 3 P at 2.42 to 2.45 Å.", "With the Fermi level at the valence-band top, Sn on Cd's site and a distant vacancy of Sn together cost 0.7 eV less, so there this vacancy may turn into such a pair.", "These numbers aren't settled, and are only for information. With the Fermi level at the valence-band top, the formation energy came out at 1.64 eV at a charge of +2 and 2.04 eV at +1. Counted from the valence-band top, the runs put the level (+2/0) at 0.26 eV.", "The energy at a charge of +2 and the levels beside it aren't settled, since they turn on whether one of its orbitals shifts with a band edge from r²SCAN to HSE06. At a charge of 0 it has in effect become As on Cd's site beside a vacancy of As. At a charge of +2 it has in effect become P on Cd's site beside a vacancy of P. No barrier to that change was calculated, so a plain vacancy may persist, with other levels. Only the nearest neighbours are listed, so longer bonds may be left out.", "The remaining notes are on the crystal's structure and ground state.", "At its size, the gap in r²SCAN+rVV10 is typically 20 to 40% too narrow, by our tests, and can be under half the real one."], "on_the_method": {"known_error": "This sort of defect wasn't checked systematically, but donors' levels deeper than 0.1 eV were 0.4 eV from measured ones on average, and anion vacancies' 0.6 eV; formation energies were 0.5 eV off for Schottky and Frenkel pairs, nearly all in halides, and a like calculation of neutral oxygen vacancies was 0.8 eV off."}}, "run_times": {"this_property": ["Our DFT code, r²SCAN single point, 2 runs (8 atoms): 12 s (48 k-points) and 27 s (200 k-points) on 4 vCPUs.", "Our DFT code, r²SCAN single point with band energies, 2 runs (8 atoms, 128 k-points): 17 s (bands at 5 k-points) and 34 s (bands at 194 k-points) on 4 vCPUs (Intel Xeon 6975P-C).", "Our DFT code, HSE06 single point (8 atoms, 75 k-points): 68 s on 16 vCPUs (AMD EPYC).", "Our DFT code, r²SCAN single point with band energies (8 atoms, 5×5×5 k-mesh, bands at 4 k-points): 10 s on 4 vCPUs (Intel Xeon 6975P-C).", "Our DFT code, r²SCAN DFPT Γ-point phonons, permittivity and Born charges with their ground state (8 atoms, 200 k-points, further k-points of its own for the field's response): 20 min on 4 vCPUs (Intel Xeon Platinum 8259CL).", "pydefect, finite-size charge corrections, 22 runs: 2 to 4 s each on 4 vCPUs, summing to 74 s.", "Its runs, timed or not, include those on the perfect crystal, and any on an element, but not those behind its hull of competing phases."]}}